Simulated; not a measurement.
{"formula": "YPS4", "space_group": "I4_1/acd", "property": "point defect", "of": {"defect": "La on Y's site", "site": ["Y", "8a", 0, 0.25, 0.375]}, "method": {"name": "HSE06 supercell at one k-point, with the atoms held where r²SCAN left them after a search in PBEsol, and corrected for its size", "program": "VASP 6.6.1, with our DFT code for the band gap and the permittivities, and pydefect 0.10.1 for the correction"}, "notes": ["Where La has a partly filled d or f shell, its levels are less sure, since its structures and spins come from semilocal functionals, and a hybrid too can misplace such a shell.", "An electron that might trap itself beside it wasn't sought. Only the nearest neighbours are listed, so longer bonds may be left out.", "The remaining notes are on the crystal's structure and ground state.", "The gap in r²SCAN is typically 20 to 30% too narrow, by our tests."], "caution": "Some of these results are doubtful; see the notes after them.", "values": {"host_band_gap_eV": 3.21, "stable_charges": [0], "further_charges_may_be_stable": true, "transition_levels": []}, "structure": {"origin_choice": 2, "cell": {"a": 10.74, "c": 19.095}, "sites": [["Y", "8a", 0, 0.25, 0.375], ["Y", "8b", 0, 0.25, 0.125], ["P", "16e", 0.0377, 0, 0.25], ["S", "32g", 0.0661, 0.0043, 0.8391], ["S", "32g", 0.0882, 0.1133, 0.0034]], "relaxed_in": "r²SCAN", "starting_structure": "a measured one from the Crystallography Open Database"}, "ground_state": {"method": "r²SCAN", "program": "our DFT code", "energy_above_hull_meV_per_atom": 0, "magnetic_order": "none"}, "notes_on_the_results": {"notes": ["Charges from +2 to −2 were calculated, in a supercell of 48 atoms whose images lie 10.7 Å apart. There, at one mean-value k-point, away from Γ, VASP relaxed 18 defect structures with PBEsol, and then, with r²SCAN, the best at each charge that the defect held. A relaxation stops, often at its first step in the second functional, once it is predicted to gain under 4 meV more in the first or 8 meV in the second, and that gain is counted. One that runs out of steps may have up to 50 meV left. The size correction (after Kumagai and Oba) uses a static permittivity of 10.3 to 11.8 by axis. Of two sites it is on the one that is lowest at a charge of 0, by 0.01 eV in PBEsol. Its other charges were started only there, and on another site its levels may differ.", "VASP then ran HSE06 on three of the defect's structures and on the perfect cell, with the atoms held. Those are the states that were stable in r²SCAN or might become so, with any other spin that lay lowest in PBEsol but that neither of the two could hold, and the hybrid hasn't tested any other charge. The valence-band top is the perfect cell's highest level, moved by r²SCAN's step from its k-point to the true top, and the gap of 3.2 eV is HSE06's by our DFT code.", "The study in r²SCAN has these doubts. A hole traps itself beside it by 0.12 eV, and in the perfect crystal by 0.20 eV, so the defect hardly binds it, and the energy and levels at a charge of +1 aren't counted. The hybrid ran only on its structures, so a level beside a charge of +1 isn't settled here either.", "The defect is neutral at every Fermi level, with no level found in the gap. No positive state was found to be stable in the gap (though the crossing (+1/0) lies only 0.14 eV inside the valence band). No negative state was found to be stable in the gap.", "Counting from the valence-band top, the study from r²SCAN's energies, in the same gap, has (+1/0) at 0.12 eV. That study's energy at a charge of +1 isn't plain r²SCAN's, whose self-interaction tends to spread a carrier. The trapped hole's energy is taken from its orbital, as calculated in the same structure without that carrier. Not all of that study's levels are settled.", "At a charge of 0, it has 8 S at 2.93 to 3.09 Å, where Y had 8 S at 2.82 to 3.01 Å.", "HSE06 often makes so wide a gap too narrow, by a few tenths of an eV or, in the widest, by over 2 eV, so levels may lie further from one edge or both than is given, and one just inside the true gap may be missed.", "The remaining notes are on the crystal's structure and ground state.", "Only estimates put some other structures of this formula higher, so one may still be lower. They rest on stored DFT results in our DFT code's r²SCAN+rVV10, shifted by a fit to the scale of our DFT code's r²SCAN. Only the shift depends on structures that a learned potential relaxed."], "on_the_method": {"known_error": "This sort of defect wasn't checked systematically, but donors' levels deeper than 0.1 eV were 0.3 eV from measured ones on average, and anion vacancies' 0.5 eV."}}, "run_times": {"this_property": ["Our DFT code, r²SCAN single point (48 atoms, 16 k-points): 24 s on 4 vCPUs (Intel Xeon).", "Our DFT code, HSE06 single point with band energies (48 atoms, 2×2×2 k-mesh, bands at 2 k-points): 3.5 min on 32 vCPUs (Intel Xeon).", "Our DFT code, r²SCAN single point with band energies (48 atoms, 16 k-points, bands at 4 k-points): 15 s on 16 vCPUs (Intel Xeon).", "Our DFT code, r²SCAN DFPT Γ-point phonons, permittivity and Born charges with their ground state (48 atoms, 16 k-points, further k-points of its own for the field's response): 2.5 min on 16 vCPUs (AMD EPYC).", "pydefect, finite-size charge corrections, 22 runs: 2 to 5 s each on 4 vCPUs (AMD EPYC), summing to 58 s.", "Its runs, timed or not, include those on the perfect crystal, and the semilocal search for the defect's structures."]}}